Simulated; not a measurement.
{"formula": "GdCd3", "space_group": "P6_3/mmc", "property": "Mössbauer parameters", "of": {"nucleus": "155Gd"}, "method": {"name": "r²SCAN", "program": "dft", "known_error": "In our tests its isomer shifts missed 17 measured ones by 0.02 mm/s on average, of a range of 0.7."}, "notes": ["The parameters are for atoms at rest. Velocities are for the γ ray of 86.5 keV. The coupling is eQVzz, for the ground level's tabulated quadrupole moment Q of +1270 mb (Stone, IAEA, INDC(NDS)-0833, 2021).", "The isomer shift is against a source in SmPd₃, from the density at the nucleus by a straight line that is fitted to the measured shifts of 17 sites. Thirteen of those sites are in closely related silicides, and none is in an oxide. In our tests on three metals, Vzz was 0.4 to 1.6 times the measured one.", "Spin–orbit coupling is left out, which can move the gradients at and beside Gd. In our tests it moved some heavy elements' by next to nothing, and Bi's in Bi₂Se₃ by over half.", "The gradients are those of the magnetic state, whose order, uneven filling of the orbitals or slight distortion can give a site a gradient or an asymmetry that the structure's symmetry forbids.", "The remaining notes are on the crystal's structure and ground state.", "r²SCAN can choose the wrong magnetic order in a metal."], "values": {"sites": {"Gd": {"isomer_shift_mm_per_s": 0.54, "quadrupole_coupling_mm_per_s": 2.56, "Vzz_1e21_V_per_m2": 5.81, "asymmetry": 0, "Vzz_axis": "along c"}}}, "structure": {"cell": {"a": 6.649, "c": 4.943}, "sites": [["Gd", "2c", "1/3", "2/3", 0.25], ["Cd", "6h", 0.8405, 0.681, 0.25]], "relaxed_in": "r²SCAN", "starting_structure": "a calculated one from the Materials Project"}, "ground_state": {"method": "r²SCAN", "program": "dft", "energy_above_hull_meV_per_atom": 0, "magnetic_order": "antiferromagnetic"}, "notes_on_the_results": {"notes": ["No hyperfine field is given, since in our tests at Eu and Gd its contact part was 3 to 8 times the whole measured field."]}, "run_times": {"this_property": ["r²SCAN single point with electric field gradients, 2 runs (8 atoms, spin-polarised): 55 s (1,300 k-points) and 86 s (2,499 k-points) on 16 vCPUs (AMD EPYC)."]}}